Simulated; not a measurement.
{"property": "binding energies and charge levels of a defect pair", "host": "α-Al₂O₃", "formula": "Al2O3", "space_group": "R-3c", "defect": "Hf on a site of Al next to an interstitial H", "symbol": "Hf_Al–H_i", "method": "The defects' values and the gaps are calculated by DFT, and not measured. The main ones are the hybrid HSE06's, with PBE0's and r²SCAN's beside them where those were obtained. The program is the DFT code, a plane-wave PAW code, at 420 eV, with one mean-value k-point in each supercell. In every functional the cell is held at r²SCAN's lattice, and the host's sites and the distances between them are r²SCAN's. At each charge r²SCAN relaxed many starts in the small cell (sites, bonds made or broken, spins and random moves), and the best of those in the main cell. HSE06 then relaxed the best few at the charges that might be stable, with further starts where a carrier might settle on one atom. PBE0, whose gap is wider, relaxed HSE06's lowest states again. Charged cells have Kumagai and Oba's correction (Phys. Rev. B 89, 195205), by our own code, with the static permittivity. Band edges are the perfect crystal's in the same functional, a hybrid's from a coarse mesh plus r²SCAN's change to a fine one, and they aren't shifted to the measured gap. As a check of the size, r²SCAN's lowest structures were relaxed again in the large cell. There is no spin–orbit coupling, dispersion term or vibrational energy. Each run's spin is collinear and fixed. Open shells with no net spin were tried only on dangling bonds in a covalent crystal, or where some moments had turned over by themselves. Holes on separate anions were mostly tried only with parallel spins, so their net spin is undecided.", "known_error": "Against 60 measured levels of pairs, most of them in Si and none a deep one in an oxide, this method's HSE06 missed by 0.09 eV on average and by at most 0.42, so close levels or spins may be in the wrong order, and 14 of the 60 came out metastable or at or beyond a band's edge. Against 18 measured binding energies HSE06 missed by 0.21 eV on average and by at most 0.74, nearly always binding too strongly. Other functionals' values weren't checked against measurements. Levels in wide-gap oxides and nitrides are probably less sure, since they move with the share of exact exchange. The large cell moved about 95% of r²SCAN's levels and bindings by 0.09 eV or less, though it tends to move a layered host's further. Searching 61 defects again, with three times the random moves, found a lower state in HSE06 for 5 of them, by 0.2 to 0.5 eV, and at 7 of 183 stable charges.", "definitions": "The two parts are nearest neighbours of their kinds of site, and an interstitial lies beside its partner or on an atom beside it. A binding energy is the separate parts' energy less the pair's, so it's positive where they attract. At a fixed charge the parts share it in the cheapest way that their counted states allow, which may leave a hole (h⁺) or an electron (e⁻) to the crystal. At a given Fermi level each has its own stable charge, and electrons come and go at that level. A neutral defect is the lowest of its neutral state and its charged ones with their carriers given to the crystal, at the band's edge or self-trapped. Each charge has the lowest sites, shape and spin that were found for it, so a level may join states on unlike sites. Levels are thermodynamic. Stable charges, structures and unlabelled values are HSE06's. A level at or just beyond an edge is of a localised state, and may lie inside the real gap, above all where HSE06's is too narrow. Another functional's values are for the same charges, from its own valence band, and may lie outside its own gap. They're left out where no such state was obtained in it, or its lowest isn't counted. A state isn't counted if a carrier has over 30% of its weight spread on the far half of the atoms, so shallow, hydrogen-like levels are missing, and such a donor or acceptor shows as charged across the gap. Nor is one in which the host breaks down at an extreme charge, by joining its anions with more holes than the parts bring or by further atoms leaving their sites, though most that have a milder charge's shape do count, as do most pairs with v_O at +2. Such states weren't searched in full. A state's energy is its cell's less the perfect cell's, with its electrons exchanged at the valence band's top and no reservoir for its atoms. Its nearest atoms are in Å from its middle. An atom's moment is the spin in its share of the cell, which can be a neighbour's dangling bond's. A small v is a vacancy.", "notes_with_values_in_HSE06_unless_they_name_another_method": ["Some of these results are doubtful; see the notes after them."], "band_gap_eV": {"HSE06": 8.11, "PBE0": 8.86, "r2SCAN": 7.14}, "binding_energies": {"at_fixed_charge": [{"reaction": "Hf_Al(+1) + H_i(+1) → Hf_Al–H_i(+2)", "binding_eV": {"HSE06": -0.26, "PBE0": -0.27, "r2SCAN": -0.33, "r2SCAN_in_the_large_cell": -0.34}}, {"reaction": "Hf_Al(+1) + H_i(-1) → Hf_Al–H_i(0)", "binding_eV": {"HSE06": 2.15, "PBE0": 2.15, "r2SCAN": 2.21, "r2SCAN_in_the_large_cell": 2.21}}, {"reaction": "Hf_Al(0) + H_i(-1) → Hf_Al–H_i(-1)", "binding_eV": {"HSE06": 1.38, "PBE0": 1.38, "r2SCAN": 1.37, "r2SCAN_in_the_large_cell": 1.37}}, {"reaction": "Hf_Al(-1) + H_i(-1) → Hf_Al–H_i(-2)", "binding_eV": {"HSE06": 0.87, "PBE0": 0.87, "r2SCAN": 0.83, "r2SCAN_in_the_large_cell": 0.82}}], "by_fermi_level_in_HSE06": [{"fermi_level": "the valence band's top", "reaction": "Hf_Al(+1) + H_i(+1) → Hf_Al–H_i(+2)", "binding_eV": {"HSE06": -0.26}}, {"fermi_level": "mid-gap", "reaction": "Hf_Al(+1) + H_i(+1) → Hf_Al–H_i(+2)", "binding_eV": {"HSE06": -0.26}}, {"fermi_level": "the conduction band's bottom", "reaction": "Hf_Al(-2) + H_i(-1) → Hf_Al–H_i(-2) + e⁻", "binding_eV": {"HSE06": 0.74}}], "between_neutral_defects_in_HSE06": {"binding_eV": {"HSE06": 4.01}, "with_their_carriers_in_the_crystal": []}}, "stable_charges_in_HSE06": [2, 0, -1, -2], "charge_transition_levels": [{"transition": "(+2/0)", "above_valence_band_eV": {"HSE06": 4.28, "PBE0": 4.67, "r2SCAN": 3.37, "r2SCAN_in_the_large_cell": 3.36}, "below_conduction_band_in_HSE06_eV": 3.83}, {"transition": "(0/-1)", "above_valence_band_eV": {"HSE06": 7.54, "PBE0": 7.93, "r2SCAN": 6.79, "r2SCAN_in_the_large_cell": 6.78}, "below_conduction_band_in_HSE06_eV": 0.56}, {"transition": "(-1/-2)", "above_valence_band_eV": {"HSE06": 7.94, "PBE0": 8.32, "r2SCAN": 7.27, "r2SCAN_in_the_large_cell": 7.26}, "below_conduction_band_in_HSE06_eV": 0.16}], "levels_of_metastable_charges_between": [{"transition": "(+2/+1)", "above_valence_band_eV": {"HSE06": 5.4, "r2SCAN": 4.33}, "below_conduction_band_in_HSE06_eV": 2.7}, {"transition": "(+1/0)", "above_valence_band_eV": {"HSE06": 3.16, "r2SCAN": 2.41}, "below_conduction_band_in_HSE06_eV": 4.95}], "parts_alone": {"Hf_Al": {"stable_charges_in_HSE06": [1, 0, -1, -2], "charge_transition_levels": [{"transition": "(+1/0)", "above_valence_band_eV": {"HSE06": 6.77, "PBE0": 7.17, "r2SCAN": 5.95, "r2SCAN_in_the_large_cell": 5.94}, "below_conduction_band_in_HSE06_eV": 1.33}, {"transition": "(0/-1)", "above_valence_band_eV": {"HSE06": 7.43, "PBE0": 7.82, "r2SCAN": 6.73, "r2SCAN_in_the_large_cell": 6.71}, "below_conduction_band_in_HSE06_eV": 0.67}, {"transition": "(-1/-2)", "above_valence_band_eV": {"HSE06": 7.98, "PBE0": 8.37, "r2SCAN": 7.19, "r2SCAN_in_the_large_cell": 7.16}, "below_conduction_band_in_HSE06_eV": 0.13}]}, "H_i": {"stable_charges_in_HSE06": [1, -1], "charge_transition_levels": [{"transition": "(+1/-1)", "above_valence_band_eV": {"HSE06": 5.49, "PBE0": 5.87, "r2SCAN": 4.64, "r2SCAN_in_the_large_cell": 4.64}, "below_conduction_band_in_HSE06_eV": 2.62}], "levels_of_metastable_charges_between": [{"transition": "(+1/0)", "above_valence_band_eV": {"HSE06": 6.06, "PBE0": 6.45, "r2SCAN": 5.1, "r2SCAN_in_the_large_cell": 5.1}, "below_conduction_band_in_HSE06_eV": 2.04}, {"transition": "(0/-1)", "above_valence_band_eV": {"HSE06": 4.91, "PBE0": 5.3, "r2SCAN": 4.18, "r2SCAN_in_the_large_cell": 4.17}, "below_conduction_band_in_HSE06_eV": 3.19}]}}, "states": [{"method": "HSE06", "charge": 2, "stable_for_fermi_levels_eV": [0.0, 4.28], "net_spin_μB": 0, "structure": "One Al lies between the sites, with 6 O at 1.79 to 2.03 Å. One H lies between the sites, with 1 O at 0.98 Å. One Hf lies on a 6-fold site of Al, with 6 O at 1.90 to 2.23 Å. A 6-fold site of Al is empty, 1.60 Å from the Al, 1.40 Å from the H and 2.63 Å from the Hf.", "energy_eV": {"HSE06": -15205.016}, "of_which_Kumagai_Oba_correction_eV": 1.061, "nearest_atoms": ["Al -0.02 -0.34 1.49", "H 0.09 -1.59 -0.68", "Hf -0.03 2.24 -0.71", "O 0.69 -1.71 -1.45", "O -0.90 -1.72 0.74", "O -0.81 1.15 0.87", "O 1.64 -0.41 0.80", "O 0.85 0.81 -1.59", "O -1.84 2.54 -1.46", "O 0.67 -1.67 2.81", "O -1.55 -0.28 2.81", "O 0.78 0.96 2.82", "O 0.93 3.87 -1.46", "O -1.54 -0.29 -1.54", "O 1.46 2.44 0.79", "O -0.82 3.70 0.79", "Al 2.37 -1.68 -0.56", "Al -0.06 -3.16 -2.35", "Al -0.06 -0.33 -2.73", "Al -2.37 -1.61 -0.64", "Al -0.05 -0.32 3.98", "O -1.68 -3.16 -1.43", "O 1.62 -2.94 0.75"], "next_state_found": {"method": "HSE06", "higher_by_eV": {"HSE06": 0.12}, "net_spin_μB": 0, "structure": "One H lies between the sites, with 1 O at 0.98 Å. One Hf lies on a 6-fold site of Al, with 6 O at 1.96 to 2.14 Å. Those two atoms are 2.83 Å apart."}}, {"method": "HSE06", "charge": 1, "stable_for_fermi_levels_eV": null, "net_spin_μB": 1, "structure": "One Hf lies on a 6-fold site of Al, with 1 H at 1.92 Å and 6 O at 1.99 to 2.11 Å. One H lies between the sites, with 5 O at 1.77 to 2.13 Å, 1 Al at 1.92 Å and 1 Hf at 1.92 Å. Those two atoms are 1.92 Å apart. Its largest moments, in μB, are 0.57 on H and 0.11 on O.", "energy_eV": {"HSE06": -15199.615}, "of_which_Kumagai_Oba_correction_eV": 0.401}, {"method": "HSE06", "charge": 0, "stable_for_fermi_levels_eV": [4.28, 7.54], "net_spin_μB": 0, "structure": "One H lies between the sites, with 1 Hf at 1.73 Å, 1 Al at 1.77 Å and 3 O at 2.09 to 2.10 Å. One Hf lies on a 6-fold site of Al, with 1 H at 1.73 Å and 6 O at 2.01 to 2.18 Å. Those two atoms are 1.73 Å apart.", "energy_eV": {"HSE06": -15196.457}, "of_which_Kumagai_Oba_correction_eV": 0, "nearest_atoms": ["H 0.00 0.00 -0.86", "Hf 0.00 0.00 0.86", "Al 0.00 0.00 -2.64", "O -1.90 0.11 0.24", "O 1.04 1.60 0.24", "O 0.86 -1.70 0.23", "O -0.98 -1.48 -1.99", "O -0.79 1.58 -1.99", "O 1.77 -0.11 -1.99", "O -0.79 1.29 2.43", "O -0.73 -1.33 2.43", "O 1.51 0.04 2.43"]}, {"method": "HSE06", "charge": -1, "stable_for_fermi_levels_eV": [7.54, 7.94], "net_spin_μB": 1, "structure": "One Hf lies on a 6-fold site of Al, with 1 H at 1.76 Å and 6 O at 2.07 to 2.22 Å. One H lies between the sites, with 1 Al at 1.68 Å and 1 Hf at 1.76 Å. Those two atoms are 1.76 Å apart. Its largest moments, in μB, are 0.57 on Hf.", "energy_eV": {"HSE06": -15188.915}, "of_which_Kumagai_Oba_correction_eV": -0.067, "nearest_atoms": ["Hf -0.01 0.01 -0.88", "H 0.01 -0.01 0.88", "Al 0.00 0.03 2.56", "O -0.86 1.77 -0.19", "O -1.14 -1.60 -0.24", "O 0.82 -1.57 2.00", "O 1.98 -0.07 -0.24", "O -1.79 0.14 1.98", "O 0.99 1.52 1.98", "O 0.80 -1.27 -2.46", "O -1.53 -0.02 -2.47", "O 0.75 1.36 -2.46"], "next_state_found": {"method": "HSE06", "higher_by_eV": {"HSE06": 1.07}, "net_spin_μB": 1, "structure": "One Hf lies 0.31 Å from a 6-fold site of Al, with 1 H at 1.81 Å, 6 O at 2.06 to 2.18 Å and 1 Al at 2.60 Å. One H lies between the sites, with 3 Al at 1.76 to 2.09 Å, 1 Hf at 1.81 Å and 3 O at 1.92 to 2.05 Å. Those two atoms are 1.81 Å apart. Of the host's other atoms, these have drawn apart: O–Al from 1.97 to 2.92 Å. Its largest moments, in μB, are 0.39 on Hf, 0.15 on H and 0.13 on Al."}}, {"method": "HSE06", "charge": -2, "stable_for_fermi_levels_eV": [7.94, 8.11], "net_spin_μB": 0, "structure": "One O lies between the sites, with 3 Al at 1.78 to 2.02 Å, 1 Hf at 2.05 Å, 1 H at 2.07 Å and 2 O at 2.21 to 2.33 Å. One Hf lies 0.42 Å from a 6-fold site of Al, with 1 H at 1.83 Å, 6 O at 2.05 to 2.26 Å and 1 Al at 2.56 Å. One H lies between the sites, with 1 Al at 1.65 Å and 1 Hf at 1.83 Å. A 4-fold site of O is empty, 1.21 Å from the O, 1.60 Å from the Hf and 1.06 Å from the H.", "energy_eV": {"HSE06": -15180.972}, "of_which_Kumagai_Oba_correction_eV": 0.167, "nearest_atoms": ["O -0.87 0.68 0.44", "Hf 1.08 0.10 0.53", "H 0.00 -0.91 -0.56", "Al -1.20 -1.31 0.50", "Al -1.10 1.48 -1.14", "Al -1.11 1.35 2.22", "O -0.44 -2.91 -0.40", "O 2.18 -1.35 -0.45", "O 2.19 1.67 -0.33", "Al 1.16 0.17 -2.03", "O 0.18 -1.38 1.84", "O 0.62 1.79 1.84", "O -2.16 -0.15 2.03", "Al 1.22 -2.64 -1.24", "O 0.53 -1.42 -2.67", "O 2.99 -0.02 1.75", "O -2.92 1.43 -0.47", "O -0.36 3.06 -0.43"], "next_state_found": {"method": "HSE06", "higher_by_eV": {"HSE06": 0.07}, "net_spin_μB": 0, "structure": "One O lies between the sites, with 3 Al at 1.80 to 1.90 Å, 1 Hf at 2.00 Å, 3 O at 2.16 to 2.33 Å and 1 H at 2.19 Å. One H lies between the sites, with 1 Al at 1.63 Å and 1 Hf at 1.88 Å. One Hf lies 0.36 Å from a 6-fold site of Al, with 1 H at 1.88 Å, 6 O at 2.00 to 2.35 Å and 1 Al at 2.54 Å. A 4-fold site of O is empty, 1.19 Å from the O, 1.28 Å from the H and 1.51 Å from the Hf."}}, {"method": "HSE06", "charge": -3, "stable_for_fermi_levels_eV": null, "net_spin_μB": 1, "structure": "One O lies between the sites, with 3 Al at 1.83 to 1.86 Å, 1 Hf at 2.01 Å, 3 O at 2.20 to 2.31 Å and 1 H at 2.24 Å. One H lies between the sites, with 1 Al at 1.63 Å and 1 Hf at 1.89 Å. One Hf lies 0.40 Å from a 6-fold site of Al, with 1 H at 1.89 Å, 6 O at 2.01 to 2.38 Å and 1 Al at 2.51 Å. A 4-fold site of O is empty, 1.26 Å from the O, 1.34 Å from the H and 1.47 Å from the Hf. Its largest moments, in μB, are 0.55 on Hf.", "energy_eV": {"HSE06": -15172.502}, "of_which_Kumagai_Oba_correction_eV": 0.746}, {"method": "HSE06", "charge": -4, "stable_for_fermi_levels_eV": null, "net_spin_μB": 0, "structure": "One Hf lies 0.31 Å from a 6-fold site of Al, with 1 H at 1.78 Å, 6 O at 2.06 to 2.34 Å and 1 Al at 2.48 Å. One H lies between the sites, with 1 Al at 1.70 Å and 1 Hf at 1.78 Å. Those two atoms are 1.78 Å apart. Of the host's other atoms, these have drawn together: Al–Al from 3.85 to 2.55 Å. Of the host's other atoms, these have drawn apart: O–Al from 1.97 to 2.64 Å, O–Al from 1.97 to 2.76 Å, Al–O from 1.97 to 2.70 Å, O–Al from 1.97 to 2.60 Å and Al–O from 1.97 to 2.63 Å.", "energy_eV": {"HSE06": -15163.65}, "of_which_Kumagai_Oba_correction_eV": 1.602}], "search": {"charges_tried": [-4, -3, -2, -1, 0, 1, 2], "r2SCAN_relaxations_in_the_small_cell": 478, "r2SCAN_relaxations_in_the_main_cell": 49, "HSE06_relaxations": 23}, "host_crystal": {"lattice": "relaxed in r²SCAN", "primitive_cell_Å": ["-4.7587 0.0000 0.0000", "2.3794 -4.1212 0.0000", "-2.3794 1.3737 4.3315"], "atoms_Å": ["Al -4.7587 0.0000 1.9243", "Al 0.0000 -2.7474 2.4072", "Al -2.3794 -1.3737 0.2415", "Al -2.3794 -1.3737 4.0901", "O -3.3008 0.0000 3.2487", "O -1.4579 -2.7474 1.0829", "O -3.1083 -2.8586 3.2487", "O -1.6504 0.1112 1.0829", "O -0.7289 -1.2626 3.2487", "O -4.0298 -1.4849 1.0829"], "static_permittivity_in_r2SCAN_xx_yy_zz": [9.3, 9.3, 11.3], "supercells": {"small": {"atoms": 80, "nearest_image_Å": 9.5}, "main": {"atoms": 190, "nearest_image_Å": 12.7, "matrix": [[-2, -3, -1], [0, 2, -1], [3, 0, -1]], "k_point": [0.23, -0.23, -0.25]}, "large": {"atoms": 380, "nearest_image_Å": 16.1}}}, "notes_on_the_results": {"notes_with_values_in_HSE06_unless_they_name_another_method": ["Hf_Al(-2) has more electrons than such parts usually hold, near the conduction band, so some may be the host's own.", "Hf_Al(-3) has a state in which atoms of the host have left their sites to take the further electrons, which isn't counted. It would lie under the more positive charges for a Fermi level above 7.97 eV."]}, "run_times": ["search of many r²SCAN relaxations, four at a time, in the small cell, 11 runs (80 to 81 atoms): 533 to 1,993 s each on 16 vCPUs (AMD EPYC).", "r²SCAN relaxation, in the main cell, 50 runs: 32 to 242 s each on 8 vCPUs (AMD EPYC, Intel Xeon).", "HSE06 band edges, in the primitive cell (10 atoms): 9 s on 32 vCPUs (AMD EPYC).", "r²SCAN band edges, in the primitive cell, 2 runs (10 atoms): 8 to 29 s each on 32 vCPUs (AMD EPYC).", "HSE06 relaxation, in the main cell, 24 runs: 5 to 16 s each on one H100.", "r²SCAN relaxation, in the large cell: 32 s on 32 vCPUs (AMD EPYC).", "r²SCAN relaxation, in the large cell, 4 runs: 6 to 8 s each on one H100.", "PBE0 relaxation, in the main cell, 5 runs: 6 to 10 s each on one H100.", "PBE0 band edges, in the primitive cell (10 atoms): 10 s on 32 vCPUs (AMD EPYC)."]}